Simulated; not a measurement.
{"material": "P4/mmm PdHg(111) on I4₁/amd WB(112)", "family": "joints between two conductors", "design": {"substrate": "WB", "film": "PdHg", "fit": 1}, "method": "One abrupt interface between two stoichiometric slabs in vacuum, at 0 K, with the film strained to the substrate. Indices are on the axes of each space group's standard setting. Each crystal was relaxed beforehand in r²SCAN+rVV10 in VASP. The learned potential PET-MAD ranked its faces and endings, and with D3 chose the arrangement, and but for magnetic metals and some other magnets set the film's thinning and inner displacements and each slab's far face, which DFT holds as they are. r²SCAN+rVV10 in our DFT code (PAW, 480 eV, dipole correction) relaxed up to 6 Å on each side of the interface, and the same atoms of each slab alone, for up to three pairs of endings. The values are those of the pair with the highest work of separation less the cost of its two cuts, which is the potential's less what the bare slabs gain in DFT.", "check_against_measurements": {"summary": "The works were compared with published values for 30 pairs. The 6 pairs of solid elements, whose values rest on estimated surface energies, were 0.27 J/m² off (root mean square), but the 24 of a metal on a carbide, nitride or boride, mostly measured as liquid drops and then raised by 28% (the median by which the solid metals' calculated surface energies exceed their liquids' measured surface tensions), were 1.3 J/m² too high on average, and their differences hardly beat predicting none (1.15 against 1.26 J/m²). The work functions of 41 faces, nearly all of elements, were 0.31 eV off, and 0.11 eV too low on average. Works between other compounds, and the distance, are unchecked. About a fifth of the library was added after this comparison: most of its magnets, ordered alloys and semimetals, every crystal of over 24 atoms, and those with Pr, Nd or a noble gas.", "properties": {"work of separation": {"bar": "missed, with an error in a change of 1.18 J/m², against a bar of 0.45 and 1.44 for predicting no change", "least_change_taken_as_resolved": "1.45 J/m²"}, "contact potential": {"bar": "missed, with an error in a change of 0.41 eV, against a bar of 0.30 and 0.82 for predicting no change", "least_change_taken_as_resolved": "0.45 eV"}}}, "warnings": ["Nothing tests how far the two crystals would react in time, or whether this interface could be grown. Other faces, endings or oxygen contents can give very different values."], "substrate": {"formula": "WB", "space_group": "I4_1/amd", "lattice_lengths_A": [3.123, 3.123, 16.836], "face": "(112)", "cells_in_the_ending": 1, "outer_planes_before_relaxing": "W₂B₂, W₂B₂ at 0.7 Å, W₂B₂ at 2.2 Å, W₂B₂ at 2.9 Å", "on_the_relaxed_bare_face": "each element's outermost atom lies at a depth of 0.0 Å for B and 0.3 Å for W", "bare_work_function_eV": 4.83}, "film": {"formula": "PdHg", "space_group": "P4/mmm", "lattice_lengths_A": [3.03, 3.03, 3.791], "face": "(111)", "cells_in_the_ending": 1, "outer_planes_before_relaxing": "Pd, Hg at 0.9 Å, Pd at 1.9 Å, Hg at 2.8 Å", "on_the_relaxed_bare_face": "each element's outermost atom lies at a depth of 0.0 Å for Pd and 0.4 Å for Hg", "note": "The lattice lengths are the unstrained crystal's, and the bare levels the strained film's.", "bare_work_function_eV": 4.52}, "fit": "2 cells of PdHg(111) on 1 of WB(112), with [1-10] along [1-10], in 38.4 Å² and 76 atoms; the film is strained by +3.1% and −0.1% in the plane and −1.3% along its normal", "values": {"work_of_separation_J_per_m2": 2.8, "shortest_distance_across_A": 2.17, "contact_potential_eV": -0.31}, "standard_errors": {}, "definitions": {"work_of_separation_J_per_m2": "The energy to part the interface into two relaxed slabs, with the film still strained.", "shortest_distance_across_A": "The shortest distance between an atom of the substrate and one of the film.", "contact_potential_eV": "The film's work function less the substrate's, on the bare faces that join."}, "search": ["the learned potential PET-MAD, with D3's dispersion, relaxed 32 placings of 2 pairs of endings, and has a work of separation of 3.05 J/m² for this one", "WB ends, before relaxing and in one cell of its face, in W₂B₂, W₂B₂ at 0.7 Å, W₂B₂ at 2.2 Å, W₂B₂ at 2.9 Å", "PdHg ends, before relaxing and in one cell of its face, in Pd, Hg at 0.9 Å, Pd at 1.9 Å, Hg at 2.8 Å", "PdHg's (111) is (201) on the fcc-like axes that are often used for it"], "other_endings": ["in the same DFT with PdHg ending in Hg, Pd at 0.9 Å, Hg at 1.9 Å, Pd at 2.8 Å, which ranks 0.64 J/m² behind: contact potential −0.50 eV and work of separation 2.16 J/m², with a bare work function of 4.33 eV for PdHg and Pd–B nearest across (its joined cell's furthest atom, of Pd, moved 1.40 Å; less sure, for a rearranged joined cell)"], "bonding": "shortest distance across 2.17 Å (Pd–B, the film's atom first); contacts within 1.17 times their covalent radii and 0.7 Å of both atoms' shortest: Pd–B 10.4 per nm² at 2.17–2.18 Å, Pd–W 10.4 per nm² at 2.84–3.44 Å, Hg–W 10.4 per nm² at 3.03–3.11 Å", "structure": {"cell_A": [[4.417, 0.0, 0.0], [0.0, 8.703, 0.0], [0.0, 0.0, 38.4]], "symbols": "B B W W W W B B B B W W W W B B B B W W W W B B B B W W W W B B B B W W W W B B B B W W W W B B Hg Pd Hg Pd Hg Pd Hg Pd Hg Pd Hg Pd Hg Pd Hg Pd Hg Pd Hg Pd Hg Pd Hg Pd Hg Pd Hg Pd", "substrate_atoms": 48, "positions_from_the_learned_potential_A": [[3.29, 1.59, 6.86], [0.03, 5.94, 6.86], [2.22, 6.53, 7.18], [1.1, 2.17, 7.18], [3.29, 3.92, 7.48], [0.03, 8.27, 7.48], [2.27, 0.19, 7.07], [1.05, 4.54, 7.08], [1.09, 0.96, 9.0], [2.22, 5.31, 9.0], [0.02, 6.0, 9.19], [3.29, 1.65, 9.19], [1.1, 3.35, 9.56], [2.22, 7.7, 9.56], [0.0, 8.39, 9.73], [3.31, 4.04, 9.72], [3.31, 0.42, 11.1], [0.0, 4.77, 11.1], [2.22, 5.45, 11.27], [1.1, 1.1, 11.27], [3.31, 2.82, 11.72], [4.42, 7.17, 11.72], [2.21, 7.84, 11.89], [1.1, 3.49, 11.89], [1.1, 8.58, 13.23], [2.21, 4.22, 13.23], [0.01, 4.9, 13.4], [3.31, 0.55, 13.4], [1.1, 2.27, 13.85], [2.22, 6.62, 13.85], [0.0, 7.3, 14.02], [3.31, 2.95, 14.02], [3.3, 8.03, 15.38], [0.01, 3.68, 15.38], [2.22, 4.36, 15.55], [1.09, 0.0, 15.55], [3.29, 1.71, 15.95], [0.02, 6.06, 15.95], [2.21, 6.74, 16.16], [1.1, 2.39, 16.16], [1.1, 7.44, 17.55], [2.21, 3.09, 17.55], [0.02, 3.8, 17.64], [3.29, 8.15, 17.64], [1.08, 1.14, 18.04], [2.23, 5.5, 18.04], [4.39, 6.1, 18.23], [3.34, 1.74, 18.23], [2.75, 2.25, 31.54], [0.54, 0.86, 30.44], [2.75, 7.95, 29.74], [2.75, 2.0, 28.71], [0.54, 0.33, 27.77], [2.75, 7.42, 26.9], [2.75, 1.45, 25.98], [0.54, 8.5, 25.06], [0.54, 2.51, 24.12], [2.75, 0.89, 23.22], [0.54, 7.96, 22.36], [0.57, 1.92, 21.32], [2.87, 0.38, 20.46], [2.56, 3.13, 19.71], [0.54, 6.6, 31.54], [2.75, 5.22, 30.44], [0.54, 3.6, 29.74], [0.54, 6.35, 28.71], [2.75, 4.69, 27.77], [0.55, 3.07, 26.9], [0.54, 5.8, 25.98], [2.75, 4.15, 25.06], [2.75, 6.86, 24.12], [0.55, 5.25, 23.22], [2.76, 3.61, 22.36], [2.74, 6.27, 21.32], [0.44, 4.73, 20.46], [0.75, 7.49, 19.71]], "relaxed_positions_A": [[3.29, 1.59, 6.86], [0.03, 5.94, 6.86], [2.22, 6.53, 7.18], [1.1, 2.17, 7.18], [3.29, 3.92, 7.48], [0.03, 8.27, 7.48], [2.27, 0.19, 7.07], [1.05, 4.54, 7.08], [1.09, 0.96, 9.0], [2.22, 5.31, 9.0], [0.02, 6.0, 9.19], [3.29, 1.65, 9.19], [1.1, 3.35, 9.56], [2.22, 7.7, 9.56], [0.0, 8.39, 9.73], [3.31, 4.04, 9.72], [3.31, 0.42, 11.1], [0.0, 4.77, 11.1], [2.22, 5.45, 11.27], [1.1, 1.1, 11.27], [3.31, 2.82, 11.72], [4.42, 7.17, 11.72], [2.21, 7.84, 11.89], [1.1, 3.49, 11.89], [1.1, 8.58, 13.23], [2.21, 4.22, 13.23], [-0.0, 4.91, 13.4], [3.31, 0.56, 13.4], [1.1, 2.27, 13.87], [2.22, 6.63, 13.87], [0.0, 7.3, 14.04], [3.31, 2.95, 14.04], [3.3, 8.04, 15.38], [0.01, 3.69, 15.38], [2.22, 4.35, 15.58], [1.09, -0.0, 15.58], [3.3, 1.71, 15.97], [0.01, 6.06, 15.97], [2.21, 6.74, 16.17], [1.11, 2.39, 16.17], [1.11, 7.44, 17.6], [2.2, 3.09, 17.6], [0.02, 3.8, 17.65], [3.3, 8.15, 17.65], [1.08, 1.16, 18.04], [2.23, 5.51, 18.04], [4.4, 6.09, 18.28], [3.33, 1.74, 18.28], [2.76, 2.35, 31.58], [0.55, 0.96, 30.47], [2.76, 8.05, 29.77], [2.76, 2.09, 28.74], [0.55, 0.43, 27.8], [2.76, 7.52, 26.93], [2.76, 1.54, 26.01], [0.55, 8.6, 25.09], [0.54, 2.58, 24.13], [2.76, 0.96, 23.26], [0.55, 8.01, 22.4], [0.58, 1.95, 21.35], [2.84, 0.41, 20.49], [2.62, 3.18, 19.75], [0.55, 6.7, 31.58], [2.75, 5.31, 30.47], [0.55, 3.7, 29.77], [0.55, 6.45, 28.74], [2.76, 4.78, 27.8], [0.55, 3.17, 26.93], [0.55, 5.9, 26.01], [2.76, 4.25, 25.09], [2.76, 6.93, 24.13], [0.55, 5.31, 23.26], [2.75, 3.66, 22.4], [2.73, 6.3, 21.35], [0.47, 4.76, 20.49], [0.69, 7.53, 19.75]], "largest_force_eV_per_A": 0.057}, "run_times": ["structure search with the learned potential PET-MAD and D3 (76 atoms): 193 s on 16 vCPUs (AMD EPYC).", "r²SCAN+rVV10 relaxation of a slab in our DFT code, 5 runs (28 to 76 atoms): 60 to 165 s each on 16 vCPUs (AMD EPYC, Intel Xeon).", "r²SCAN+rVV10 single point of a slab in our DFT code, 5 runs (28 to 76 atoms): 31 to 173 s each on 16 vCPUs (AMD EPYC)."]}